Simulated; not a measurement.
{"material": "amorphous Tm₀.₆Al₀.₄O₁.₅ on GaN", "family": "amorphous insulators on GaN and silicon carbide", "design": {"channel": "GaN", "host": "Tm", "guest": "Al", "share": 0.4, "nitrogen": 0}, "what": "one periodic stack of amorphous Tm₀.₆Al₀.₄O₁.₅ and GaN(0001), with two interfaces", "formula": "Al18Ga120Tm26H18N120O75", "method": "Quenched from the melt with the learned potential PET-MAD, and partly relaxed in r²SCAN (our DFT code) with the channel's inner planes held. The barriers use this stack's line-up, HSE06 edges for the channel, and dielectric-dependent PBE0 edges for the vibrating glass. The channel is two mirrored halves, whose backs are capped with hydrogen and face each other across a gap.", "check_against_measurements": {"summary": "Barriers for holes were compared with 18 photoemission values from three groups, mostly of simple oxides on GaN. A change of insulator within one group's values was 0.63 eV off, against 1.03 eV for predicting no change, but among the metal oxides alone it was hardly better than predicting no change. Barriers for electrons failed the same check (1.6 eV off, no better than no change), and oxynitrides, the interface's own dipole and the other properties are unchecked.", "properties": {"barrier for holes": {"bar": "missed, with an error in a change of 0.63 eV, where 0.5 was allowed and predicting no change gives 1.03", "least_change_taken_as_resolved": "0.65 eV"}}, "failed": {"barrier for electrons": "an error in a change of 1.63 eV, against a bar of 0.50 and 1.60 for predicting no change"}}, "known_limit": "Against 12 measured cases on GaN and SiC, ten of this method's conduction edges were within about 0.8 eV, as often high as low. MgO's was about 3 eV too low, and that of an oxide of Al and Ti 1.5 eV too high. So a change in the barrier for electrons between insulators was no better than predicting none. Where our DFT code holds a lanthanide's 4f shell in the core, it uses pslibrary's PAW files with an added f projector. That projector was set by agreement with VASP, so a repeat in VASP isn't wholly independent.", "caveats": ["The learned potential treated Tm as Lu. DFT has Tm with its 4f shell in the core, so the edges leave out any 4f levels.", "By our own rule, a cell is partly crystallised if its cations' strongest Bragg peak is over half a perfect crystal's. Glassy ones have 0.15 to 0.4 of it, and some lie between.", "The hybrid's gaps of these glasses can miss those of real films by about 2 eV either way. Silica's is 9.9 eV against a measured 8.9 (Afanas'ev and Stesmans, 2000), and MgO's barriers on GaN are 2.3 eV for holes and 0.1 for electrons, against a measured 1.2 and 2.8 (Supardan and colleagues, 2019)."], "quench_ps": 13.8, "partly_crystallised": false, "strongest_bragg_peak_of_the_cations": 0.225, "barriers_ev": {"electrons": 2.173, "holes": 0.946}, "r2scan_gap_at_one_k_point_ev": 2.303, "largest_force_left_ev_angstrom": 0.126, "structure_from_learned_potential": {"lattice_angstrom": [[9.567, 5.524, 0.0], [-9.567, 5.524, 0.0], [0.0, 0.0, 45.106]], "sites_fractional": [["Ga", 0.9905, 0.4944, 0.6216], ["Ga", 0.1608, 0.8343, 0.6215], ["Ga", 0.9986, 0.9986, 0.6214], ["Ga", 0.1559, 0.3292, 0.6232], ["Ga", 0.3313, 0.6659, 0.615], ["Ga", 0.3351, 0.1714, 0.6264], ["Ga", 0.4997, 0.5007, 0.623], ["Ga", 0.6684, 0.8337, 0.6217], ["Ga", 0.4894, 0.9936, 0.6235], ["Ga", 0.6653, 0.3341, 0.6223], ["Ga", 0.8325, 0.6659, 0.6207], ["Ga", 0.8254, 0.1597, 0.6187], ["N", 0.1618, 0.6638, 0.6086], ["N", 0.3291, 0.0029, 0.6088], ["N", 0.1681, 0.1692, 0.6091], ["N", 0.3278, 0.496, 0.6088], ["N", 0.4988, 0.8328, 0.6074], ["N", 0.4997, 0.3346, 0.6088], ["N", 0.6641, 0.665, 0.6076], ["N", 0.8325, 0.9976, 0.6063], ["N", 0.6561, 0.1618, 0.6083], ["N", 0.8293, 0.498, 0.6066], ["N", 0.9966, 0.8323, 0.6067], ["N", 0.994, 0.3307, 0.6073], ["Ga", 0.1645, 0.6665, 0.5638], ["Ga", 0.3332, 0.0017, 0.5653], ["Ga", 0.1678, 0.1669, 0.5654], ["Ga", 0.3329, 0.4975, 0.5641], ["Ga", 0.5019, 0.8353, 0.5637], ["Ga", 0.4996, 0.3328, 0.5652], ["Ga", 0.6663, 0.6663, 0.5645], ["Ga", 0.8338, 0.9993, 0.5637], ["Ga", 0.6646, 0.1663, 0.5645], ["Ga", 0.8322, 0.4995, 0.5639], ["Ga", 0.9993, 0.8334, 0.5639], ["Ga", 1.0, 0.3332, 0.5641], ["N", 0.0, 0.5, 0.5503], ["N", 0.1667, 0.8333, 0.5503], ["N", 0.0, 0.0, 0.5503], ["N", 0.1667, 0.3333, 0.5503], ["N", 0.3333, 0.6667, 0.5503], ["N", 0.3333, 0.1667, 0.5503], ["N", 0.5, 0.5, 0.5503], ["N", 0.6667, 0.8333, 0.5503], ["N", 0.5, 0.0, 0.5503], ["N", 0.6667, 0.3333, 0.5503], ["N", 0.8333, 0.6667, 0.5503], ["N", 0.8333, 0.1667, 0.5503], ["Ga", 0.0, 0.5, 0.5069], ["Ga", 0.1667, 0.8333, 0.5069], ["Ga", 0.0, 0.0, 0.5069], ["Ga", 0.1667, 0.3333, 0.5069], ["Ga", 0.3333, 0.6667, 0.5069], ["Ga", 0.3333, 0.1667, 0.5069], ["Ga", 0.5, 0.5, 0.5069], ["Ga", 0.6667, 0.8333, 0.5069], ["Ga", 0.5, 0.0, 0.5069], ["Ga", 0.6667, 0.3333, 0.5069], ["Ga", 0.8333, 0.6667, 0.5069], ["Ga", 0.8333, 0.1667, 0.5069], ["N", 0.1667, 0.6667, 0.4927], ["N", 0.3333, 1.0, 0.4927], ["N", 0.1667, 0.1667, 0.4927], ["N", 0.3333, 0.5, 0.4927], ["N", 0.5, 0.8333, 0.4927], ["N", 0.5, 0.3333, 0.4927], ["N", 0.6667, 0.6667, 0.4927], ["N", 0.8333, 1.0, 0.4927], ["N", 0.6667, 0.1667, 0.4927], ["N", 0.8333, 0.5, 0.4927], ["N", 0.0, 0.8333, 0.4927], ["N", 1.0, 0.3333, 0.4927], ["Ga", 0.1667, 0.6667, 0.4493], ["Ga", 0.3333, 1.0, 0.4493], ["Ga", 0.1667, 0.1667, 0.4493], ["Ga", 0.3333, 0.5, 0.4493], ["Ga", 0.5, 0.8333, 0.4493], ["Ga", 0.5, 0.3333, 0.4493], ["Ga", 0.6667, 0.6667, 0.4493], ["Ga", 0.8333, 1.0, 0.4493], ["Ga", 0.6667, 0.1667, 0.4493], ["Ga", 0.8333, 0.5, 0.4493], ["Ga", 0.0, 0.8333, 0.4493], ["Ga", 1.0, 0.3333, 0.4493], ["N", 0.0, 0.5, 0.4351], ["N", 0.1667, 0.8333, 0.4351], ["N", 0.0, 0.0, 0.4351], ["N", 0.1667, 0.3333, 0.4351], ["N", 0.3333, 0.6667, 0.4351], ["N", 0.3333, 0.1667, 0.4351], ["N", 0.5, 0.5, 0.4351], ["N", 0.6667, 0.8333, 0.4351], ["N", 0.5, 0.0, 0.4351], ["N", 0.6667, 0.3333, 0.4351], ["N", 0.8333, 0.6667, 0.4351], ["N", 0.8333, 0.1667, 0.4351], ["Ga", 0.0, 0.5, 0.3917], ["Ga", 0.1667, 0.8333, 0.3917], ["Ga", 0.0, 0.0, 0.3917], ["Ga", 0.1667, 0.3333, 0.3917], ["Ga", 0.3333, 0.6667, 0.3917], ["Ga", 0.3333, 0.1667, 0.3917], ["Ga", 0.5, 0.5, 0.3917], ["Ga", 0.6667, 0.8333, 0.3917], ["Ga", 0.5, 0.0, 0.3917], ["Ga", 0.6667, 0.3333, 0.3917], ["Ga", 0.8333, 0.6667, 0.3917], ["Ga", 0.8333, 0.1667, 0.3917], ["N", 0.1667, 0.6667, 0.3775], ["N", 0.3333, 1.0, 0.3775], ["N", 0.1667, 0.1667, 0.3775], ["N", 0.3333, 0.5, 0.3775], ["N", 0.5, 0.8333, 0.3775], ["N", 0.5, 0.3333, 0.3775], ["N", 0.6667, 0.6667, 0.3775], ["N", 0.8333, 1.0, 0.3775], ["N", 0.6667, 0.1667, 0.3775], ["N", 0.8333, 0.5, 0.3775], ["N", 0.0, 0.8333, 0.3775], ["N", 1.0, 0.3333, 0.3775], ["H", 0.3333, 1.0, 0.3549], ["H", 0.1667, 0.1667, 0.3549], ["H", 0.3333, 0.5, 0.3549], ["H", 0.5, 0.8333, 0.3549], ["H", 0.6667, 0.6667, 0.3549], ["H", 0.6667, 0.1667, 0.3549], ["H", 0.8333, 0.5, 0.3549], ["H", 0.0, 0.8333, 0.3549], ["H", 1.0, 0.3333, 0.3549], ["Ga", 0.0027, 0.5013, 0.0011], ["Ga", 0.1683, 0.8325, 0.0036], ["Ga", 0.0059, 0.0085, 0.9972], ["Ga", 0.1717, 0.341, 0.0013], ["Ga", 0.339, 0.6648, 0.0002], ["Ga", 0.3384, 0.1734, 0.0046], ["Ga", 0.5029, 0.5008, 0.9998], ["Ga", 0.6711, 0.8341, 0.9981], ["Ga", 0.5092, 0.0014, 0.0046], ["Ga", 0.6727, 0.3389, 0.0009], ["Ga", 0.8399, 0.6729, 0.999], ["Ga", 0.8407, 0.1733, 0.997], ["N", 0.1724, 0.6667, 0.015], ["N", 0.3391, 0.0031, 0.0155], ["N", 0.1689, 0.1704, 0.0143], ["N", 0.3397, 0.5018, 0.0153], ["N", 0.5052, 0.8317, 0.0146], ["N", 0.5068, 0.3385, 0.0157], ["N", 0.6698, 0.6685, 0.013], ["N", 0.8365, 0.0037, 0.0122], ["N", 0.6756, 0.1725, 0.0138], ["N", 0.8375, 0.5058, 0.0146], ["N", 0.0045, 0.8418, 0.0138], ["N", 0.0016, 0.3349, 0.0147], ["Ga", 0.1675, 0.6658, 0.058], ["Ga", 0.3339, 0.0001, 0.0587], ["Ga", 0.1654, 0.1664, 0.0578], ["Ga", 0.3343, 0.5001, 0.058], ["Ga", 0.5008, 0.8317, 0.0579], ["Ga", 0.5018, 0.3351, 0.0584], ["Ga", 0.6671, 0.667, 0.0568], ["Ga", 0.8338, 0.0007, 0.0563], ["Ga", 0.6697, 0.1687, 0.0577], ["Ga", 0.8341, 0.5014, 0.0576], ["Ga", 0.9996, 0.8348, 0.0574], ["Ga", 0.9996, 0.333, 0.0576], ["N", 0.0, 0.5, 0.0718], ["N", 0.1667, 0.8333, 0.0718], ["N", 0.0, 0.0, 0.0718], ["N", 0.1667, 0.3333, 0.0718], ["N", 0.3333, 0.6667, 0.0718], ["N", 0.3333, 0.1667, 0.0718], ["N", 0.5, 0.5, 0.0718], ["N", 0.6667, 0.8333, 0.0718], ["N", 0.5, 0.0, 0.0718], ["N", 0.6667, 0.3333, 0.0718], ["N", 0.8333, 0.6667, 0.0718], ["N", 0.8333, 0.1667, 0.0718], ["Ga", 0.0, 0.5, 0.1152], ["Ga", 0.1667, 0.8333, 0.1152], ["Ga", 0.0, 0.0, 0.1152], ["Ga", 0.1667, 0.3333, 0.1152], ["Ga", 0.3333, 0.6667, 0.1152], ["Ga", 0.3333, 0.1667, 0.1152], ["Ga", 0.5, 0.5, 0.1152], ["Ga", 0.6667, 0.8333, 0.1152], ["Ga", 0.5, 0.0, 0.1152], ["Ga", 0.6667, 0.3333, 0.1152], ["Ga", 0.8333, 0.6667, 0.1152], ["Ga", 0.8333, 0.1667, 0.1152], ["N", 0.1667, 0.6667, 0.1293], ["N", 0.3333, 1.0, 0.1293], ["N", 0.1667, 0.1667, 0.1293], ["N", 0.3333, 0.5, 0.1293], ["N", 0.5, 0.8333, 0.1293], ["N", 0.5, 0.3333, 0.1293], ["N", 0.6667, 0.6667, 0.1293], ["N", 0.8333, 1.0, 0.1293], ["N", 0.6667, 0.1667, 0.1293], ["N", 0.8333, 0.5, 0.1293], ["N", 0.0, 0.8333, 0.1293], ["N", 1.0, 0.3333, 0.1293], ["Ga", 0.1667, 0.6667, 0.1727], ["Ga", 0.3333, 1.0, 0.1727], ["Ga", 0.1667, 0.1667, 0.1727], ["Ga", 0.3333, 0.5, 0.1727], ["Ga", 0.5, 0.8333, 0.1727], ["Ga", 0.5, 0.3333, 0.1727], ["Ga", 0.6667, 0.6667, 0.1727], ["Ga", 0.8333, 1.0, 0.1727], ["Ga", 0.6667, 0.1667, 0.1727], ["Ga", 0.8333, 0.5, 0.1727], ["Ga", 0.0, 0.8333, 0.1727], ["Ga", 1.0, 0.3333, 0.1727], ["N", 0.0, 0.5, 0.1869], ["N", 0.1667, 0.8333, 0.1869], ["N", 0.0, 0.0, 0.1869], ["N", 0.1667, 0.3333, 0.1869], ["N", 0.3333, 0.6667, 0.1869], ["N", 0.3333, 0.1667, 0.1869], ["N", 0.5, 0.5, 0.1869], ["N", 0.6667, 0.8333, 0.1869], ["N", 0.5, 0.0, 0.1869], ["N", 0.6667, 0.3333, 0.1869], ["N", 0.8333, 0.6667, 0.1869], ["N", 0.8333, 0.1667, 0.1869], ["Ga", 0.0, 0.5, 0.2303], ["Ga", 0.1667, 0.8333, 0.2303], ["Ga", 0.0, 0.0, 0.2303], ["Ga", 0.1667, 0.3333, 0.2303], ["Ga", 0.3333, 0.6667, 0.2303], ["Ga", 0.3333, 0.1667, 0.2303], ["Ga", 0.5, 0.5, 0.2303], ["Ga", 0.6667, 0.8333, 0.2303], ["Ga", 0.5, 0.0, 0.2303], ["Ga", 0.6667, 0.3333, 0.2303], ["Ga", 0.8333, 0.6667, 0.2303], ["Ga", 0.8333, 0.1667, 0.2303], ["N", 0.1667, 0.6667, 0.2445], ["N", 0.3333, 1.0, 0.2445], ["N", 0.1667, 0.1667, 0.2445], ["N", 0.3333, 0.5, 0.2445], ["N", 0.5, 0.8333, 0.2445], ["N", 0.5, 0.3333, 0.2445], ["N", 0.6667, 0.6667, 0.2445], ["N", 0.8333, 1.0, 0.2445], ["N", 0.6667, 0.1667, 0.2445], ["N", 0.8333, 0.5, 0.2445], ["N", 0.0, 0.8333, 0.2445], ["N", 1.0, 0.3333, 0.2445], ["H", 0.3333, 1.0, 0.2671], ["H", 0.1667, 0.1667, 0.2671], ["H", 0.3333, 0.5, 0.2671], ["H", 0.5, 0.8333, 0.2671], ["H", 0.6667, 0.6667, 0.2671], ["H", 0.6667, 0.1667, 0.2671], ["H", 0.8333, 0.5, 0.2671], ["H", 0.0, 0.8333, 0.2671], ["H", 1.0, 0.3333, 0.2671], ["O", 0.6007, 0.6994, 0.8206], ["O", 0.7099, 0.4719, 0.79], ["O", 0.4206, 0.8147, 0.9134], ["O", 0.2298, 0.3265, 0.8508], ["O", 0.3619, 0.2075, 0.6668], ["O", 0.8164, 0.6862, 0.8411], ["O", 0.6752, 0.0171, 0.9124], ["O", 0.6656, 0.8394, 0.9565], ["O", 0.3721, 0.7118, 0.8464], ["Tm", 0.582, 0.864, 0.8742], ["Al", 0.5064, 0.3246, 0.9461], ["O", 0.0022, 0.0017, 0.6618], ["Tm", 0.2335, 0.1179, 0.8997], ["O", 0.2076, 0.2866, 0.9109], ["O", 0.2351, 0.8157, 0.8724], ["Al", 0.5618, 0.9008, 0.9401], ["O", 0.9898, 0.8267, 0.7684], ["Al", 0.9018, 0.3987, 0.862], ["Tm", 0.3191, 0.3611, 0.6877], ["O", 0.9512, 0.469, 0.6618], ["O", 0.5018, 0.2072, 0.8171], ["O", 0.7885, 0.0117, 0.7176], ["Al", 0.1078, 0.3194, 0.8787], ["Tm", 0.0871, 0.4926, 0.6978], ["Al", 0.2916, 0.8553, 0.6838], ["O", 0.3681, 0.1688, 0.9636], ["O", 0.6354, 0.1465, 0.7042], ["O", 0.2225, 0.4354, 0.7244], ["O", 0.5036, 0.0243, 0.8671], ["Tm", 0.1787, 0.6713, 0.9385], ["O", 0.8054, 0.33, 0.899], ["Al", 0.0553, 0.9328, 0.7993], ["O", 0.0311, 0.6448, 0.908], ["Tm", 0.8484, 0.9188, 0.753], ["Tm", 0.3298, 0.9663, 0.8334], ["O", 0.4256, 0.6592, 0.7775], ["O", 0.1339, 0.3319, 0.6648], ["O", 0.1999, 0.5111, 0.8904], ["Tm", 0.3689, 0.6678, 0.7337], ["O", 0.8703, 0.1967, 0.9558], ["O", 0.7494, 0.8207, 0.8749], ["O", 0.4193, 0.4374, 0.8], ["Al", 0.7231, 0.5134, 0.8278], ["O", 0.2705, 0.6925, 0.6937], ["O", 0.8602, 0.7874, 0.7164], ["Tm", 0.1837, 0.2445, 0.7518], ["O", 0.4867, 0.3026, 0.9084], ["O", 0.202, 0.1003, 0.7871], ["O", 0.9056, 0.2932, 0.7088], ["Tm", 0.5942, 0.9219, 0.6944], ["O", 0.8374, 0.6572, 0.6613], ["Al", 0.2053, 0.642, 0.8655], ["O", 0.3449, 0.6478, 0.9593], ["O", 0.5007, 0.9916, 0.9628], ["Tm", 0.324, 0.2435, 0.8202], ["O", 0.968, 0.2033, 0.9053], ["Tm", 0.8438, 0.5179, 0.9319], ["Tm", 0.3765, 0.006, 0.7525], ["Al", 0.8116, 0.1896, 0.9177], ["O", 0.6935, 0.692, 0.7642], ["O", 0.6932, 0.3442, 0.6647], ["O", 0.3738, 0.2931, 0.7267], ["O", 0.6671, 0.3527, 0.9598], ["Tm", 0.8682, 0.1408, 0.8107], ["O", 0.4653, 0.8941, 0.7356], ["Tm", 0.8367, 0.6257, 0.7487], ["O", 0.8016, 0.1379, 0.659], ["O", 0.0036, 0.5209, 0.961], ["O", 0.3308, 0.1353, 0.8597], ["O", 0.3766, 0.9129, 0.7933], ["Al", 0.3513, 0.0062, 0.9548], ["O", 0.4934, 0.5086, 0.6637], ["Al", 0.6669, 0.6276, 0.877], ["O", 0.0343, 0.5696, 0.8523], ["Tm", 0.405, 0.5343, 0.8448], ["O", 0.2601, 0.9456, 0.7127], ["O", 0.8563, 0.6954, 0.9588], ["O", 0.5033, 0.6127, 0.8893], ["Tm", 0.5617, 0.2566, 0.8686], ["O", 0.5436, 0.7164, 0.7127], ["Al", 0.0463, 0.2097, 0.9408], ["O", 0.9639, 0.584, 0.7142], ["Al", 0.6361, 0.2841, 0.7894], ["O", 0.0094, 0.04, 0.9556], ["Al", 0.7765, 0.2537, 0.6803], ["O", 0.9135, 0.9546, 0.8117], ["O", 0.7861, 0.635, 0.9025], ["Al", 0.3788, 0.9254, 0.8937], ["O", 0.1495, 0.8287, 0.6617], ["Tm", 0.7614, 0.161, 0.7461], ["O", 0.0379, 0.928, 0.8987], ["O", 0.4493, 0.9417, 0.663], ["Al", 0.5452, 0.6017, 0.7855], ["Al", 0.7725, 0.8331, 0.834], ["O", 0.9669, 0.2888, 0.8517], ["O", 0.6731, 0.834, 0.6616], ["Tm", 0.0041, 0.7538, 0.8706], ["Tm", 0.5326, 0.2721, 0.7047], ["O", 0.5751, 0.4703, 0.8528], ["O", 0.9769, 0.1781, 0.769], ["O", 0.6942, 0.9571, 0.835], ["O", 0.7566, 0.3906, 0.8451], ["Tm", 0.9605, 0.1344, 0.6884], ["O", 0.4833, 0.4633, 0.9589], ["O", 0.1134, 0.8846, 0.8304], ["O", 0.7728, 0.2476, 0.7911], ["O", 0.7106, 0.9819, 0.7754], ["O", 0.339, 0.0174, 0.9174], ["Tm", 0.058, 0.9046, 0.6957], ["Tm", 0.5299, 0.8535, 0.7987], ["Tm", 0.6739, 0.6723, 0.6881], ["O", 0.1714, 0.3529, 0.9612], ["O", 0.0754, 0.0872, 0.7203], ["O", 0.2031, 0.8477, 0.9632], ["Tm", 0.3519, 0.4971, 0.928], ["Al", 0.8415, 0.528, 0.6834], ["O", 0.5641, 0.2063, 0.7543], ["Tm", 0.8617, 0.8439, 0.9278], ["O", 0.6952, 0.4901, 0.7098]]}, "structure_after_r2scan": {"lattice_angstrom": [[9.567, 5.524, 0.0], [-9.567, 5.524, 0.0], [0.0, 0.0, 45.106]], "sites_fractional": [["Ga", 0.9901, 0.4941, 0.6215], ["Ga", 0.1597, 0.8334, 0.6214], ["Ga", 0.9972, 0.9972, 0.6221], ["Ga", 0.1542, 0.3278, 0.6237], ["Ga", 0.3315, 0.6657, 0.6158], ["Ga", 0.3335, 0.1717, 0.6263], ["Ga", 0.4998, 0.4994, 0.6222], ["Ga", 0.6679, 0.8319, 0.6217], ["Ga", 0.4867, 0.9907, 0.623], ["Ga", 0.6646, 0.3322, 0.6221], ["Ga", 0.8312, 0.6643, 0.6208], ["Ga", 0.8245, 0.1583, 0.6189], ["N", 0.1618, 0.6634, 0.6084], ["N", 0.3277, 0.0024, 0.6086], ["N", 0.1661, 0.168, 0.6092], ["N", 0.3266, 0.495, 0.6087], ["N", 0.4988, 0.8316, 0.6071], ["N", 0.4992, 0.3328, 0.6083], ["N", 0.6642, 0.6643, 0.6071], ["N", 0.8321, 0.9967, 0.6063], ["N", 0.6551, 0.16, 0.6082], ["N", 0.8283, 0.4967, 0.6065], ["N", 0.9953, 0.8314, 0.6068], ["N", 0.9929, 0.3297, 0.6073], ["Ga", 0.1646, 0.6664, 0.5641], ["Ga", 0.3331, 0.0018, 0.5654], ["Ga", 0.1674, 0.1668, 0.5657], ["Ga", 0.3324, 0.4975, 0.5644], ["Ga", 0.5018, 0.835, 0.5638], ["Ga", 0.4997, 0.3325, 0.5652], ["Ga", 0.6666, 0.6664, 0.5645], ["Ga", 0.8339, 0.9992, 0.564], ["Ga", 0.6644, 0.166, 0.5647], ["Ga", 0.8321, 0.4995, 0.5641], ["Ga", 0.999, 0.8334, 0.5642], ["Ga", 0.9998, 0.333, 0.5644], ["N", 0.0, 0.5, 0.5503], ["N", 0.1667, 0.8333, 0.5503], ["N", 0.0, 0.0, 0.5503], ["N", 0.1667, 0.3333, 0.5503], ["N", 0.3333, 0.6667, 0.5503], ["N", 0.3333, 0.1667, 0.5503], ["N", 0.5, 0.5, 0.5503], ["N", 0.6667, 0.8333, 0.5503], ["N", 0.5, 0.0, 0.5503], ["N", 0.6667, 0.3333, 0.5503], ["N", 0.8333, 0.6667, 0.5503], ["N", 0.8333, 0.1667, 0.5503], ["Ga", 0.0, 0.5, 0.5069], ["Ga", 0.1667, 0.8333, 0.5069], ["Ga", 0.0, 0.0, 0.5069], ["Ga", 0.1667, 0.3333, 0.5069], ["Ga", 0.3333, 0.6667, 0.5069], ["Ga", 0.3333, 0.1667, 0.5069], ["Ga", 0.5, 0.5, 0.5069], ["Ga", 0.6667, 0.8333, 0.5069], ["Ga", 0.5, 0.0, 0.5069], ["Ga", 0.6667, 0.3333, 0.5069], ["Ga", 0.8333, 0.6667, 0.5069], ["Ga", 0.8333, 0.1667, 0.5069], ["N", 0.1667, 0.6667, 0.4927], ["N", 0.3333, 1.0, 0.4927], ["N", 0.1667, 0.1667, 0.4927], ["N", 0.3333, 0.5, 0.4927], ["N", 0.5, 0.8333, 0.4927], ["N", 0.5, 0.3333, 0.4927], ["N", 0.6667, 0.6667, 0.4927], ["N", 0.8333, 1.0, 0.4927], ["N", 0.6667, 0.1667, 0.4927], ["N", 0.8333, 0.5, 0.4927], ["N", 0.0, 0.8333, 0.4927], ["N", 1.0, 0.3333, 0.4927], ["Ga", 0.1667, 0.6667, 0.4493], ["Ga", 0.3333, 1.0, 0.4493], ["Ga", 0.1667, 0.1667, 0.4493], ["Ga", 0.3333, 0.5, 0.4493], ["Ga", 0.5, 0.8333, 0.4493], ["Ga", 0.5, 0.3333, 0.4493], ["Ga", 0.6667, 0.6667, 0.4493], ["Ga", 0.8333, 1.0, 0.4493], ["Ga", 0.6667, 0.1667, 0.4493], ["Ga", 0.8333, 0.5, 0.4493], ["Ga", 0.0, 0.8333, 0.4493], ["Ga", 1.0, 0.3333, 0.4493], ["N", 0.0, 0.5, 0.4351], ["N", 0.1667, 0.8333, 0.4351], ["N", 0.0, 0.0, 0.4351], ["N", 0.1667, 0.3333, 0.4351], ["N", 0.3333, 0.6667, 0.4351], ["N", 0.3333, 0.1667, 0.4351], ["N", 0.5, 0.5, 0.4351], ["N", 0.6667, 0.8333, 0.4351], ["N", 0.5, 0.0, 0.4351], ["N", 0.6667, 0.3333, 0.4351], ["N", 0.8333, 0.6667, 0.4351], ["N", 0.8333, 0.1667, 0.4351], ["Ga", 0.0, 0.5, 0.3917], ["Ga", 0.1667, 0.8333, 0.3917], ["Ga", 0.0, 0.0, 0.3917], ["Ga", 0.1667, 0.3333, 0.3917], ["Ga", 0.3333, 0.6667, 0.3917], ["Ga", 0.3333, 0.1667, 0.3917], ["Ga", 0.5, 0.5, 0.3917], ["Ga", 0.6667, 0.8333, 0.3917], ["Ga", 0.5, 0.0, 0.3917], ["Ga", 0.6667, 0.3333, 0.3917], ["Ga", 0.8333, 0.6667, 0.3917], ["Ga", 0.8333, 0.1667, 0.3917], ["N", 0.1667, 0.6667, 0.3775], ["N", 0.3333, 1.0, 0.3775], ["N", 0.1667, 0.1667, 0.3775], ["N", 0.3333, 0.5, 0.3775], ["N", 0.5, 0.8333, 0.3775], ["N", 0.5, 0.3333, 0.3775], ["N", 0.6667, 0.6667, 0.3775], ["N", 0.8333, 1.0, 0.3775], ["N", 0.6667, 0.1667, 0.3775], ["N", 0.8333, 0.5, 0.3775], ["N", 0.0, 0.8333, 0.3775], ["N", 1.0, 0.3333, 0.3775], ["H", 0.3333, 1.0, 0.3549], ["H", 0.1667, 0.1667, 0.3549], ["H", 0.3333, 0.5, 0.3549], ["H", 0.5, 0.8333, 0.3549], ["H", 0.6667, 0.6667, 0.3549], ["H", 0.6667, 0.1667, 0.3549], ["H", 0.8333, 0.5, 0.3549], ["H", 0.0, 0.8333, 0.3549], ["H", 1.0, 0.3333, 0.3549], ["Ga", 0.0014, 0.4998, 0.0011], ["Ga", 0.1672, 0.8312, 0.0033], ["Ga", 0.0044, 0.0064, 0.9969], ["Ga", 0.1704, 0.3397, 0.0009], ["Ga", 0.3376, 0.6627, 0.0001], ["Ga", 0.337, 0.1714, 0.0042], ["Ga", 0.5017, 0.4988, 0.9995], ["Ga", 0.6702, 0.832, 0.9983], ["Ga", 0.5086, 0.9997, 0.0044], ["Ga", 0.6714, 0.3368, 0.0008], ["Ga", 0.8385, 0.6706, 0.9983], ["Ga", 0.8401, 0.1717, 0.9967], ["N", 0.1717, 0.666, 0.015], ["N", 0.3388, 0.0018, 0.0154], ["N", 0.1679, 0.1688, 0.0141], ["N", 0.3389, 0.5, 0.0152], ["N", 0.5042, 0.8302, 0.0147], ["N", 0.5054, 0.3365, 0.0156], ["N", 0.669, 0.6663, 0.013], ["N", 0.8359, 0.0023, 0.0123], ["N", 0.6749, 0.1706, 0.0138], ["N", 0.836, 0.5042, 0.0145], ["N", 0.0032, 0.8399, 0.0136], ["N", 0.0005, 0.3334, 0.0147], ["Ga", 0.1675, 0.6657, 0.0579], ["Ga", 0.3338, 0.0, 0.0586], ["Ga", 0.1652, 0.1664, 0.0575], ["Ga", 0.3342, 0.4998, 0.0578], ["Ga", 0.5006, 0.8315, 0.0578], ["Ga", 0.5015, 0.335, 0.0582], ["Ga", 0.6669, 0.6666, 0.0567], ["Ga", 0.8337, 0.0007, 0.0562], ["Ga", 0.6696, 0.1685, 0.0575], ["Ga", 0.8338, 0.5013, 0.0574], ["Ga", 0.9992, 0.8346, 0.0571], ["Ga", 0.9993, 0.3328, 0.0574], ["N", 0.0, 0.5, 0.0718], ["N", 0.1667, 0.8333, 0.0718], ["N", 0.0, 0.0, 0.0718], ["N", 0.1667, 0.3333, 0.0718], ["N", 0.3333, 0.6667, 0.0718], ["N", 0.3333, 0.1667, 0.0718], ["N", 0.5, 0.5, 0.0718], ["N", 0.6667, 0.8333, 0.0718], ["N", 0.5, 0.0, 0.0718], ["N", 0.6667, 0.3333, 0.0718], ["N", 0.8333, 0.6667, 0.0718], ["N", 0.8333, 0.1667, 0.0718], ["Ga", 0.0, 0.5, 0.1152], ["Ga", 0.1667, 0.8333, 0.1152], ["Ga", 0.0, 0.0, 0.1152], ["Ga", 0.1667, 0.3333, 0.1152], ["Ga", 0.3333, 0.6667, 0.1152], ["Ga", 0.3333, 0.1667, 0.1152], ["Ga", 0.5, 0.5, 0.1152], ["Ga", 0.6667, 0.8333, 0.1152], ["Ga", 0.5, 0.0, 0.1152], ["Ga", 0.6667, 0.3333, 0.1152], ["Ga", 0.8333, 0.6667, 0.1152], ["Ga", 0.8333, 0.1667, 0.1152], ["N", 0.1667, 0.6667, 0.1293], ["N", 0.3333, 1.0, 0.1293], ["N", 0.1667, 0.1667, 0.1293], ["N", 0.3333, 0.5, 0.1293], ["N", 0.5, 0.8333, 0.1293], ["N", 0.5, 0.3333, 0.1293], ["N", 0.6667, 0.6667, 0.1293], ["N", 0.8333, 1.0, 0.1293], ["N", 0.6667, 0.1667, 0.1293], ["N", 0.8333, 0.5, 0.1293], ["N", 0.0, 0.8333, 0.1293], ["N", 1.0, 0.3333, 0.1293], ["Ga", 0.1667, 0.6667, 0.1727], ["Ga", 0.3333, 1.0, 0.1727], ["Ga", 0.1667, 0.1667, 0.1727], ["Ga", 0.3333, 0.5, 0.1727], ["Ga", 0.5, 0.8333, 0.1727], ["Ga", 0.5, 0.3333, 0.1727], ["Ga", 0.6667, 0.6667, 0.1727], ["Ga", 0.8333, 1.0, 0.1727], ["Ga", 0.6667, 0.1667, 0.1727], ["Ga", 0.8333, 0.5, 0.1727], ["Ga", 0.0, 0.8333, 0.1727], ["Ga", 1.0, 0.3333, 0.1727], ["N", 0.0, 0.5, 0.1869], ["N", 0.1667, 0.8333, 0.1869], ["N", 0.0, 0.0, 0.1869], ["N", 0.1667, 0.3333, 0.1869], ["N", 0.3333, 0.6667, 0.1869], ["N", 0.3333, 0.1667, 0.1869], ["N", 0.5, 0.5, 0.1869], ["N", 0.6667, 0.8333, 0.1869], ["N", 0.5, 0.0, 0.1869], ["N", 0.6667, 0.3333, 0.1869], ["N", 0.8333, 0.6667, 0.1869], ["N", 0.8333, 0.1667, 0.1869], ["Ga", 0.0, 0.5, 0.2303], ["Ga", 0.1667, 0.8333, 0.2303], ["Ga", 0.0, 0.0, 0.2303], ["Ga", 0.1667, 0.3333, 0.2303], ["Ga", 0.3333, 0.6667, 0.2303], ["Ga", 0.3333, 0.1667, 0.2303], ["Ga", 0.5, 0.5, 0.2303], ["Ga", 0.6667, 0.8333, 0.2303], ["Ga", 0.5, 0.0, 0.2303], ["Ga", 0.6667, 0.3333, 0.2303], ["Ga", 0.8333, 0.6667, 0.2303], ["Ga", 0.8333, 0.1667, 0.2303], ["N", 0.1667, 0.6667, 0.2445], ["N", 0.3333, 1.0, 0.2445], ["N", 0.1667, 0.1667, 0.2445], ["N", 0.3333, 0.5, 0.2445], ["N", 0.5, 0.8333, 0.2445], ["N", 0.5, 0.3333, 0.2445], ["N", 0.6667, 0.6667, 0.2445], ["N", 0.8333, 1.0, 0.2445], ["N", 0.6667, 0.1667, 0.2445], ["N", 0.8333, 0.5, 0.2445], ["N", 0.0, 0.8333, 0.2445], ["N", 1.0, 0.3333, 0.2445], ["H", 0.3333, 1.0, 0.2671], ["H", 0.1667, 0.1667, 0.2671], ["H", 0.3333, 0.5, 0.2671], ["H", 0.5, 0.8333, 0.2671], ["H", 0.6667, 0.6667, 0.2671], ["H", 0.6667, 0.1667, 0.2671], ["H", 0.8333, 0.5, 0.2671], ["H", 0.0, 0.8333, 0.2671], ["H", 1.0, 0.3333, 0.2671], ["O", 0.5953, 0.6835, 0.8211], ["O", 0.7008, 0.4588, 0.79], ["O", 0.4174, 0.8041, 0.9138], ["O", 0.2246, 0.3051, 0.8518], ["O", 0.358, 0.2111, 0.6663], ["O", 0.812, 0.673, 0.8408], ["O", 0.6736, 0.0036, 0.9126], ["O", 0.6624, 0.8323, 0.957], ["O", 0.3698, 0.7025, 0.8461], ["Tm", 0.5786, 0.8496, 0.8744], ["Al", 0.5029, 0.3199, 0.9459], ["O", 0.9973, 0.9979, 0.6623], ["Tm", 0.2318, 0.111, 0.8992], ["O", 0.2033, 0.2786, 0.9119], ["O", 0.2319, 0.8028, 0.8737], ["Al", 0.5576, 0.8911, 0.9404], ["O", 0.9872, 0.8115, 0.7681], ["Al", 0.9005, 0.3902, 0.8616], ["Tm", 0.3208, 0.3732, 0.6882], ["O", 0.9511, 0.4718, 0.6613], ["O", 0.4988, 0.1917, 0.8172], ["O", 0.7766, 0.9988, 0.7172], ["Al", 0.103, 0.3063, 0.8784], ["Tm", 0.0738, 0.484, 0.6988], ["Al", 0.2833, 0.8486, 0.6836], ["O", 0.3649, 0.1641, 0.9633], ["O", 0.6167, 0.1283, 0.7022], ["O", 0.2089, 0.4256, 0.7251], ["O", 0.5033, 0.0109, 0.8674], ["Tm", 0.176, 0.6692, 0.9382], ["O", 0.7964, 0.3148, 0.8984], ["Al", 0.0526, 0.9164, 0.7991], ["O", 0.0247, 0.6209, 0.9068], ["Tm", 0.8498, 0.9164, 0.7534], ["Tm", 0.3276, 0.9496, 0.8339], ["O", 0.4195, 0.6436, 0.778], ["O", 0.1303, 0.3303, 0.665], ["O", 0.2017, 0.4987, 0.8884], ["Tm", 0.3561, 0.6614, 0.7354], ["O", 0.8679, 0.1916, 0.9556], ["O", 0.7502, 0.8106, 0.875], ["O", 0.4101, 0.4207, 0.8], ["Al", 0.717, 0.5001, 0.8278], ["O", 0.2586, 0.6863, 0.6946], ["O", 0.852, 0.7782, 0.7171], ["Tm", 0.182, 0.2359, 0.7525], ["O", 0.4839, 0.2964, 0.9083], ["O", 0.2066, 0.0789, 0.7857], ["O", 0.8872, 0.2828, 0.7093], ["Tm", 0.5806, 0.9059, 0.6939], ["O", 0.8307, 0.6512, 0.6612], ["Al", 0.2027, 0.6313, 0.8649], ["O", 0.3413, 0.643, 0.9595], ["O", 0.4989, 0.9862, 0.9626], ["Tm", 0.3202, 0.2257, 0.8204], ["O", 0.9636, 0.1921, 0.905], ["Tm", 0.8388, 0.5066, 0.9316], ["Tm", 0.3589, 0.9956, 0.7543], ["Al", 0.8071, 0.1776, 0.9176], ["O", 0.685, 0.6807, 0.7638], ["O", 0.69, 0.3368, 0.6641], ["O", 0.3668, 0.2882, 0.7257], ["O", 0.6625, 0.3456, 0.9599], ["Tm", 0.8614, 0.128, 0.8101], ["O", 0.4634, 0.8912, 0.7366], ["Tm", 0.8283, 0.6146, 0.749], ["O", 0.7989, 0.1323, 0.6589], ["O", 0.0016, 0.5201, 0.9614], ["O", 0.3313, 0.1206, 0.86], ["O", 0.3691, 0.8952, 0.7933], ["Al", 0.3511, 0.0031, 0.9544], ["O", 0.4957, 0.5067, 0.6623], ["Al", 0.665, 0.6162, 0.8766], ["O", 0.0335, 0.5597, 0.851], ["Tm", 0.3978, 0.5191, 0.8455], ["O", 0.2584, 0.9435, 0.7121], ["O", 0.852, 0.688, 0.9582], ["O", 0.5035, 0.6052, 0.8889], ["Tm", 0.5623, 0.2442, 0.8693], ["O", 0.5154, 0.6906, 0.7101], ["Al", 0.0455, 0.2043, 0.9405], ["O", 0.9555, 0.5802, 0.7138], ["Al", 0.6288, 0.2716, 0.7892], ["O", 0.0063, 0.0343, 0.9554], ["Al", 0.7615, 0.2379, 0.6806], ["O", 0.9105, 0.9395, 0.8112], ["O", 0.7863, 0.6254, 0.9019], ["Al", 0.3781, 0.916, 0.894], ["O", 0.1444, 0.8269, 0.6613], ["Tm", 0.7284, 0.1356, 0.7454], ["O", 0.0379, 0.9165, 0.8989], ["O", 0.4386, 0.9271, 0.6617], ["Al", 0.5388, 0.5862, 0.7857], ["Al", 0.7693, 0.82, 0.8337], ["O", 0.964, 0.2789, 0.8514], ["O", 0.6678, 0.8258, 0.6614], ["Tm", 0.0001, 0.7405, 0.8704], ["Tm", 0.5197, 0.26, 0.7037], ["O", 0.5706, 0.4566, 0.853], ["O", 0.9784, 0.1578, 0.7708], ["O", 0.6921, 0.9425, 0.8348], ["O", 0.7547, 0.3797, 0.8446], ["Tm", 0.9551, 0.1293, 0.6899], ["O", 0.4804, 0.4587, 0.9587], ["O", 0.1105, 0.87, 0.8305], ["O", 0.7648, 0.2341, 0.7893], ["O", 0.706, 0.9706, 0.7755], ["O", 0.3407, 0.0119, 0.917], ["Tm", 0.05, 0.8949, 0.6963], ["Tm", 0.5252, 0.8388, 0.7991], ["Tm", 0.669, 0.6659, 0.6889], ["O", 0.1672, 0.35, 0.961], ["O", 0.0646, 0.0737, 0.7216], ["O", 0.2015, 0.8466, 0.963], ["Tm", 0.3484, 0.4919, 0.9276], ["Al", 0.8335, 0.5199, 0.6829], ["O", 0.5518, 0.1936, 0.754], ["Tm", 0.8576, 0.8367, 0.9264], ["O", 0.6864, 0.4795, 0.709]]}, "definitions": "The barrier for holes is the channel's valence edge less the insulator's, and that for electrons is the insulator's conduction edge less the channel's. By our own rule, the glass's valence edge passes over one filled level for every 20 anions, which in oxides usually puts it 0.2 to 0.7 eV under the highest, and with nitrogen can put it further. Its conduction edge passes over up to as many empty levels that are spread over fewer than ten atoms.", "run_times": ["r²SCAN and HSE06 on the channel's crystal in our DFT code (4 atoms): 11 s on 16 vCPUs (Intel Xeon).", "melt, quench and vibrations of the glass with PET-MAD, 6 runs (105 atoms): 1,740 to 2,199 s each on 4 vCPUs (AMD EPYC).", "r²SCAN relaxation of the glass in our DFT code, 6 runs (105 atoms): 150 to 764 s each on 16 vCPUs (Intel Xeon).", "levels of the glass in our DFT code, once with HSE06 and twice with dielectric-dependent PBE0, 6 runs (105 atoms): 295 to 700 s each on 16 vCPUs (Intel Xeon).", "melt and quench of the insulator on the channel with PET-MAD, 10 runs (287 atoms): 1,107 to 1,743 s each on 16 vCPUs (AMD EPYC, Intel Xeon).", "r²SCAN relaxation of the stack in our DFT code, 10 runs (377 atoms): 542 to 1,659 s each on 16 vCPUs (Intel Xeon)."]}